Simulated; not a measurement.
{"formula": "KTeOF3", "space_group": "P2_1", "property": "refractive index and optical absorption", "method": {"name": "r²SCAN by independent particles, moved to HSE06's gap, without excitons, local fields, phonons or spin–orbit coupling", "program": "dft", "known_error": "In our tests on 54 crystals with direct gaps over 1.2 eV, it missed the refractive index measured below the gap by 3% on average, while Abbe numbers were about a quarter too high, and absorption near the edge was often only half the measured."}, "notes": ["Coordinates of k are in the reciprocal axes of the conventional cell.", "The remaining notes are on the crystal's structure and ground state.", "The gap of a halide in r²SCAN is typically 25 to 35% too narrow, by our tests."], "caution": "The crystal's structure or ground state is in some doubt; see the notes after the results.", "values": {"refractive_index_at_long_wavelengths": 1.56, "electronic_permittivity": 2.42, "refractive_index_at_589_nm": 1.58, "refractive_index_at_589_nm_by_polarisation": {"along b": 1.55, "at 26° from a": 1.56, "at 36° from c": 1.61}, "birefringence_at_long_wavelengths": 0.06, "birefringence_at_589_nm": 0.065, "abbe_number": 41, "onset_of_direct_absorption_at_1_per_μm_eV": 6.01, "onset_above_band_gap_eV": 0.09, "onset_of_direct_absorption_at_10_per_μm_eV": 6.01, "direct_absorption_at_589_nm_per_μm": 0, "efficiency_of_an_ideal_solar_cell_0.5_μm_thick_by_direct_absorption_percent": 0.0}, "structure": {"cell": {"a": 6.239, "b": 4.731, "c": 7.937, "beta": 100.34}, "sites": [["K", "2a", 0.1469, 0, 0.3308], ["Te", "2a", 0.3478, -0.0466, 0.7997], ["O", "2a", 0.0852, 0.0188, 0.671], ["F", "2a", 0.249, 0.0327, 1.0221], ["F", "2a", 0.286, 0.5725, 0.8617], ["F", "2a", 0.5544, 0.243, 0.3959]], "relaxed_in": "r²SCAN", "starting_structure": "a calculated one from the Materials Project"}, "ground_state": {"method": "r²SCAN", "program": "dft", "energy_above_hull_meV_per_atom": 84, "magnetic_order": "none"}, "notes_on_the_results": {"notes": ["Every transition is moved up by 1.00 eV, which makes the least direct gap 6.01 eV, as in HSE06. The band gap in HSE06 is 5.92 eV, and without phonons nothing is absorbed between the two.", "The transition across r²SCAN's least direct gap, at a point near k = (0.07, 0.44, −0.5), is allowed: its Kane energy 2|p|²/m is 1.02 eV, as a mean over polarisations. That is summed over the 2 transitions within about 0.03 eV of the lowest.", "Up to 13 eV, the mean ε₂, smoothed by 0.1 eV, has 5 peaks, of which the lowest in energy and the most prominent are 2.1 at 6.2 eV, 3.2 at 8.7 eV, 2.1 at 9.4 eV and 2.8 at 10.4 eV.", "The onsets share the error of HSE06's gap. In our tests on crystals other than halides to which it gave 4 to 6 eV, HSE06 missed 14 measured band gaps by 0.4 eV on average, nearly always too narrow, and 28 edges of absorption by as much, either way.", "The remaining notes are on the crystal's structure and ground state.", "The crystal's relaxation moved far from the starting structure.", "The crystal lies 84 meV per atom above another structure of this formula, a measured one (COD 1536507) in space group P4_2/n."]}, "run_times": {"this_property": ["HSE06 single point with band energies (12 atoms, 24 k-points, bands at 6 k-points): 18 s on 16 vCPUs (AMD EPYC).", "r²SCAN single point with independent-particle optics (12 atoms, 72 k-points, 36-point k-mesh for the optics, 98 bands, k·p interpolation between the k-points): 40 s on 4 vCPUs (AMD EPYC).", "r²SCAN single point with independent-particle optics (12 atoms, 72 k-points, 1 k-point for the optics, 27 empty bands): 22 s on 4 vCPUs (AMD EPYC).", "Together these used 8.9 vCPU-minutes."]}}